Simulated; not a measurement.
{"formula": "Nb3Ga2", "space_group": "P4/mbm", "property": "surface energy and work function", "of": {"face": "(1 0 0)", "termination": "half a plane of Nb, with Ga at 0.87 Å beneath it as cut"}, "method": {"name": "r²SCAN on a slab", "program": "dft", "known_error": "In our r²SCAN tests, work functions were 0.2 eV too low on average and up to 0.7 (37 faces of 16 crystals), and five elements' mean surface energies within 21% of measurement; compounds' are untested."}, "notes": ["The surface stress is rough: in our test on one face of a metal, it went from 0.8 to 1.9 N/m with the mesh and the thickness.", "The cut leaves half of one plane on each side, and a face that ends in a whole plane can have very different values.", "The cut breaks 24.8 Nb–Ga (2.73 to 2.74 Å), 20.6 Nb–Nb (3.09 to 3.43 Å) and 4.1 Ga–Ga (2.45 Å) bonds per nm², for the two new faces together.", "The slab is bare and stoichiometric. A learned potential (PET-OMat) chose its cut and starting positions, from which r²SCAN relaxed it. A reconstruction may have been missed, and no other thickness was tried."], "values": {"surface_energy_J_per_m2": 2.4, "work_function_eV": 3.96, "tensile_surface_stress_averaged_over_directions_N_per_m": 1.4, "outer_atoms_move_out_from_slab_middle_A": {"Nb": -0.26}}, "structure": {"cell": {"a": 6.904, "c": 3.511}, "sites": [["Nb", "2a", 0, 0, 0], ["Nb", "4h", 0.1758, 0.6758, 0.5], ["Ga", "4g", 0.3746, 0.8746, 0]], "relaxed_in": "r²SCAN", "starting_structure": "a measured one from the Crystallography Open Database", "slab": {"atoms": 40, "thickness_A": 13.8, "surface_cell": {"a": 3.51, "b": 13.81, "gamma": 90.0}}}, "ground_state": {"method": "r²SCAN", "program": "dft", "energy_above_hull_meV_per_atom": 0, "magnetic_order": "none"}, "notes_on_the_results": {"notes": ["Another cut of this face gives 2.48 J/m², as the mean of its two sides."]}, "run_times": {"this_property": ["The learned potential PET-OMat, first guess at the structure, which DFT may not use (10 atoms): 9 s on 4 vCPUs (AMD EPYC).", "The learned potential PET-OMat, screening and relaxations of candidate slabs, 3 runs (at most 112 atoms): from 26 s (1 face) to 3.9 min (11 faces) on 16 vCPUs, summing to 5.3 min.", "r²SCAN relaxation in a fixed cell, 6 runs (cell with vacuum): from 41 s (40 atoms, 33 k-points, 6 steps) to 5.4 min (100 atoms, 12 k-points, 7 steps) on 16 vCPUs (AMD EPYC), summing to 11 min.", "r²SCAN single point, 11 runs: from 18 s (10 atoms, 1,280 k-points) to 3.2 min (100 atoms, 24 k-points, cell with vacuum) on 16 vCPUs (AMD EPYC), summing to 12 min.", "Together these used 7.5 vCPU-hours.", "These runs were for 6 cuts of its faces together."]}}